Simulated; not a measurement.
{"formula": "AuInO2", "space_group": "P6_3/mmc", "property": "effective masses", "method": {"name": "r²SCAN without spin–orbit coupling or phonons, as the bare bands' conductivity masses, averaged over each edge's carriers at 300 K", "program": "The DFT code and BoltzTraP2 26.3.1"}, "notes": ["A carrier's mass is the harmonic mean over directions.", "The distance to the next band is the least at one k-point, among the states within 0.1 eV of the edge.", "Spin–orbit coupling on its heavy atoms can change the masses markedly.", "The remaining notes are on the crystal's structure and ground state.", "The gap of an oxide of Zn, Cd, In or tetravalent Sn in r²SCAN is often half the real one."], "caution": "Some of these results are doubtful; see the notes after them.", "structure": {"cell": {"a": 3.319, "c": 12.365}, "sites": [["Au", "2c", "1/3", "2/3", 0.25], ["In", "2a", 0, 0, 0], ["O", "4f", "1/3", "2/3", 0.0842]], "relaxed_in": "r²SCAN", "starting_structure": "a calculated one from the Materials Project"}, "values": {"electron_mass_mₑ": 0.41, "electron_masses_by_direction_mₑ": {"in the ab plane": 0.42, "along c": 0.4}, "electron_density_of_states_mass_mₑ": 0.41, "effective_density_of_conduction_states_at_300_K_per_cm3": 6.5e+18, "conduction_bottom_at": "Γ", "distance_to_the_next_conduction_band_eV": 0.85, "hole_mass_mₑ": 0.78, "hole_masses_by_direction_mₑ": {"in the ab plane": 0.56, "along c": 4.1}, "hole_density_of_states_mass_mₑ": 4.3, "effective_density_of_valence_states_at_300_K_per_cm3": 2.2e+20, "valence_top_at": "M", "distance_to_the_next_valence_band_eV": 0.0}, "ground_state": {"method": "r²SCAN", "program": "dft", "energy_above_hull_meV_per_atom": 26, "magnetic_order": "none"}, "notes_on_the_results": {"notes": ["The gap of these bands, 0.29 eV, is well under HSE06's with spin–orbit coupling, 0.96, so their edges may be other states than the real ones, or have other shapes."], "on_the_method": {"known_error": "These bands' gap is far from HSE06's, which our tests don't cover, and a light band's mass can then be off by a factor of two or more."}}, "run_times": {"this_property": ["r²SCAN single point with band energies, 2 runs (8 atoms, 300 k-points): 13 s (bands at 60 k-points) and 13 s (bands at 173 k-points) on 4 vCPUs (AMD EPYC).", "r²SCAN single point with band energies, 3 runs (8 atoms, 300 k-points): from 7 s (bands at 246 k-points) to 8 s (bands at 320 k-points) on 16 vCPUs (AMD EPYC), summing to 22 s.", "BoltzTraP2, band interpolation and Boltzmann transport (8 atoms, 3 bands, 439 irreducible k-points): 10 s on 4 vCPUs (AMD EPYC).", "Together these used 8.3 vCPU-minutes."]}}